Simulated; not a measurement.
{"formula": "Ga7AlP8", "space_group": "F-43m", "property": "core-level shift in X-ray photoemission", "of": {"line": "P 2p", "reference": "CoP, in space group 62"}, "method": {"name": "r²SCAN without spin–orbit coupling, with a core electron taken out of one atom in a supercell of 64 atoms, and the valence electrons relaxed (ΔSCF). Our own script subtracts the reference crystal's result", "program": "VASP 6.6.1, with our DFT code and pydefect 0.10.1 for a charged supercell's images", "known_error": "In our tests on 31 lines of mostly covalent crystals with a gap and no oxygen or halogen, it missed the measured shifts by 0.3 eV on average, usually too high, and by about 0.9 in diamond, AlN and ZnS, while in ionic oxides most shifts were about 1 eV too high."}, "notes": ["The hole leaves the supercell charged. The screening part includes a correction of +0.21 eV for its periodic images, with the electrons' permittivity of 9.1 that our DFT code gives in r²SCAN.", "Counted from the valence band's top, as the known error's measurements of such crystals are too, a shift tells as much of that top as of the atom's charge. Counted from the Fermi level, as most spectra are, the line would lie higher by up to that top's real distance from the conduction band. The top is r²SCAN's, whose error differs between kinds of state, so a small shift between two crystals with unlike tops may be the functional's.", "The sites of P are numbered as the structure lists them, and a value without a site is the mean over its atoms.", "A positive shift is a higher binding energy than the reference's. The initial-state part is from the level's depth in the ground state, and the screening part is positive where the hole is screened less well than in the reference. Satellites, vibrations and surfaces are left out.", "The level's depth is from the crystal's own cell, and the screening part from two runs of the supercell with the same settings, with the hole and without. There the hole's atom is a species of its own, and the others may have softer PAW files.", "The reference was calculated at its measured structure.", "The remaining notes are on the crystal's structure and ground state.", "The gap in r²SCAN is typically 20 to 30% too narrow, by our tests."], "values": {"binding_energy_from_the_valence_band_top_eV": 127.86, "binding_energy_shift_eV": -1.64, "initial_state_part_eV": -2.16, "screening_part_eV": 0.52, "binding_energy_from_the_valence_band_top_by_site_eV": {"P1": 127.82, "P2": 127.9}, "binding_energy_shift_by_site_eV": {"P1": -1.68, "P2": -1.6}, "initial_state_part_by_site_eV": {"P1": -2.24, "P2": -2.09}, "screening_part_by_site_eV": {"P1": 0.56, "P2": 0.49}, "counted_from": "the valence band's top", "reference_counted_from": "the Fermi level"}, "structure": {"cell": {"a": 10.912}, "sites": [["Ga", "4a", 0, 0, 0], ["Ga", "24g", 0.0001, 0.25, 0.25], ["Al", "4b", 0.5, 0.5, 0.5], ["P", "16e", 0.375, 0.375, 0.375], ["P", "16e", 0.875, 0.875, 0.875]], "relaxed_in": "r²SCAN", "starting_structure": "an ordered model of a disordered alloy, made by putting other elements into a structure from the Materials Project or the Crystallography Open Database and relaxing it with the learned potential PET-OMat"}, "ground_state": {"method": "r²SCAN", "program": "our DFT code", "energy_above_hull_meV_per_atom": 2, "magnetic_order": "none"}, "run_times": {"this_property": ["Our DFT code, r²SCAN DFPT permittivity and Born charges with their ground state (16 atoms, 4×4×4 k-mesh, 4×4×4 k-mesh for the density and further k-points of its own for the field's response): 17 s on 16 vCPUs (AMD EPYC).", "pydefect, image-charge correction: 2 s on 4 vCPUs (Intel Xeon).", "Its runs, timed or not, include those on its reference."]}}